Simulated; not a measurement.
{"step": "CCHCHCCCHCC* → CCHCHCCCHC* + C*", "face": "Ir(211)", "about": "Part of a network of reactions for the thermal atomic layer deposition of Ir on itself. The slab was cut from the crystal at rev-vdW-DF2's lattice (a = 3.859 Å), and is 8.5 Å thick, with its lowest 50% of atoms held. It has (111) terraces three atoms wide, between (100) steps. In rev-vdW-DF2's tests of this slab with Cl, CO and an adatom, a finer k-mesh than the energies' moved an energy of adsorption by up to 0.008 eV (0.4%), a wider cell (where the site was the same) by 0.009 eV (0.5%), and more held layers by 0.02 eV (1.2%), where the percentages are of those energies' mean size.", "method": "Plane-wave PAW DFT in our DFT code. rev-vdW-DF2 made the structures and vibrations, from starts that learned potentials proposed, and r²SCAN+rVV10, optB88-vdW and RPBE are single points on those structures. optB88-vdW is close kin to rev-vdW-DF2, so their agreement shows little, and RPBE has no dispersion, so it binds large fragments too weakly. A star marks what is adsorbed. Each fragment is alone in its cell on a clean face, where a film that grows is crowded and rough. Energies are electronic, with no zero-point energy unless they say so. The slab is Ir72, with its lowest 36 atoms held, in a cell of 1.09 nm² by 25 Å, with a dipole correction. Its k-mesh is 2×2 shifted for structures and 3×3 shifted for energies, which are extrapolated from a Gaussian smearing of 0.2 eV. Each energy had a search for lower electronic states. rev-vdW-DF2's also tested for a magnet, and the other methods have spin only where it found one. Wavenumbers are with the slab held still, so by the reduced mass the stretch of a bond to one of its atoms is too low, by up to about half where that atom is much the lighter. Reactants and products are each at their lowest found, and apart, from runs that aren't among those timed here. Atoms count as bonded within 1.22 times the sum of their covalent radii plus 0.1 Å, and hollows of different stacking aren't told apart.", "search": "The learned potential PET-MAD began 18 scans and 40 guesses with the bonds half made, and refined the lowest, which it also tried at 24 other places. Another learned potential climbed from 32 copies of the lowest tops. DFT tried 2 of the lowest paths, and a lower one may exist. Moves between sites and conformers are taken to be faster than the step. One calculator jumped between all these structures, which is the likely cause of any warning on its trajectory's energy.", "known_errors": ["Against 15 barriers of small molecules on Ru, Rh, Ir and NiAl, derived from measurements (three are those of functionals that match molecular beams, one of them RPBE), the mean absolute error was 0.41 eV (46% of the mean size) in rev-vdW-DF2, 0.50 (55%) in r²SCAN+rVV10, 0.35 (39%) in optB88-vdW and 0.16 (18%) in RPBE. On average rev-vdW-DF2 put the 7 from the gas 0.56 eV (77%) too low, the 5 splittings on the surface 0.29 eV (31%) too low and the 3 recombinations 0.28 eV (22%) too high. In rev-vdW-DF2, 29 differences between them of over 0.2 eV (0.87 on average) were 58% off, and 86% had the right sign. So rev-vdW-DF2 missed our pass mark (0.2 eV and 25%, with differences under 50% off and 85% right in sign). RPBE met it. Trends between faces are barely tested. No measured case had a halogen, a precursor or a large ligand, or was on Mo or a silicide.", "A random 162 steps were searched again on PET-MAD alone, about three times as hard and from another seed. In rev-vdW-DF2 its top was over 0.1 eV lower (about 14% of a typical barrier) in 24, and that much higher in 11. Only 10 of the lower ones were converged saddles that lead to the products, and those were at most 0.5 eV lower.", "As a test of the program alone, VASP made r²SCAN+rVV10 single points on the same structures for 1099 steps of smaller fragments without spin. Its barriers differed from our DFT code's by a mean 0.004 eV (0.6% of their mean size), and by at most 0.03."], "outcome": "The top is a saddle that was converged on DFT's forces, with a negative curvature along its mode. DFT relaxations from its two sides gave the structures before and after it. Those could stop at 0.05 eV/Å, so either may be a shelf and no true minimum.", "top_above_the_reactants_eV": {"rev-vdW-DF2": 1.37, "r²SCAN+rVV10": 1.42, "optB88-vdW": 1.35, "RPBE": 1.36, "range": "0.07 eV, 5% of their mean size (0.07 eV without RPBE)"}, "reaction_energy_eV": {"rev-vdW-DF2": -0.1, "r²SCAN+rVV10": -0.25, "optB88-vdW": -0.07, "RPBE": -0.05, "range": "0.20 eV, 170% of their mean size (0.18 eV without RPBE)", "signs": "agree"}, "rates": {"about": "By transition-state theory, at kT/h over the highest in free energy of the top and the two sides, with no tunnelling, diffusion or count of equivalent paths. Where two fragments meet, a constant is per site, and is to be multiplied by both coverages. The adsorbate's atoms vibrate harmonically on a rigid slab, with imaginary modes and those under 50 cm⁻¹ raised to that, which understates the entropy of what is loosely bound.", "°C": [200, 300, 400], "forward": {"rev-vdW-DF2_zero_point_change_to_the_top_eV": -0.06, "rev-vdW-DF2_prefactor_over_the_top_at_300_°C_per_s": "2.3e+13", "log10_rate_constant_per_s": {"rev-vdW-DF2": [-0.7, 1.8, 3.6], "r²SCAN+rVV10": [-1.3, 1.3, 3.2], "optB88-vdW": [-0.5, 2.0, 3.7], "RPBE": [-0.6, 1.9, 3.6], "range": [0.8, 0.7, 0.5], "range_without_RPBE": [0.8, 0.7, 0.5]}}, "backward": {"rev-vdW-DF2_zero_point_change_to_the_top_eV": -0.05, "rev-vdW-DF2_prefactor_over_the_top_at_300_°C_per_s": "2.9e+13", "log10_rate_constant_per_s": {"rev-vdW-DF2": [-1.7, 1.0, 2.9], "r²SCAN+rVV10": [-3.9, -0.8, 1.4], "optB88-vdW": [-1.2, 1.4, 3.2], "RPBE": [-1.2, 1.4, 3.3], "range": [2.7, 2.2, 1.9], "range_without_RPBE": [2.7, 2.2, 1.8]}}}, "in_rev-vdW-DF2": {"apart": {"CCHCHCCCHCC*": "C to 3 Ir; C to 2 Ir (×4); C to 1 Ir", "C*": "C to 3 Ir", "CCHCHCCCHC*": "C to 3 Ir (×2); C to 1 Ir (×2); C to 2 Ir"}, "along_the_path": {"before": {"eV_against_the_top_on_the_structures_mesh": -1.11, "parting_C1–C2_Å": 1.45, "bonded": "C to 4 Ir; C to 2 Ir (×2); C to 1 Ir (×2)"}, "top": {"eV_against_the_top_on_the_structures_mesh": 0.0, "parting_C1–C2_Å": 2.04, "bonded": "C to 4 Ir; C to 2 Ir (×2); C to 1 Ir (×2)"}, "after": {"eV_against_the_top_on_the_structures_mesh": -0.74, "parting_C1–C2_Å": 2.82, "bonded": "C to 5 Ir; C to 3 Ir; C to 1 Ir (×2); C to 2 Ir"}}, "at_the_top": {"bonds_to_the_slab_Å": {"C1–Ir(s)": [1.98, 2.02, 2.1, 2.17], "C2–Ir(s)": [1.98, 2.12], "C5–Ir(s)": [2.03], "C6–Ir(s)": [2.04], "C11–Ir(s)": [1.87, 2.07]}, "own_bonds_Å": {"C2–C3": 1.39, "C3–C5": 1.43, "C5–C6": 1.38, "C6–C7": 1.41, "C7–C9": 1.39, "C9–C11": 1.41}, "bader_charge_e": -1.1, "bader_charges_e": {"C1": -0.47, "C2": -0.3, "C3": 0.03, "C5": -0.12, "C6": -0.14, "C7": 0.02, "C9": 0.02, "C11": -0.33}, "work_function_eV": {"clean": 5.53, "with_it": 4.76}, "d_band_centre_of_the_bonded_atoms_when_clean_eV": -2.05, "largest_move_of_a_slab_atom_Å": 0.26, "wavenumbers_cm-1": "468i 64 165 181 252 322 347 378 393 412 423 456 463 506 528 589 700 741 754 803 875 967 1071 1096 1170 1189 1338 1348 1395 1496 3037 3073 3098", "structure_Å": "C1 0.00 0.00 -0.01; C2 1.86 0.63 0.52; C3 2.07 -0.20 1.62; H4 2.68 0.13 2.47; C5 1.61 -1.55 1.52; C6 2.23 -2.70 1.96; C7 2.96 -3.11 3.09; H8 2.89 -2.59 4.05; C9 3.79 -4.19 2.86; H10 4.47 -4.62 3.59; C11 3.73 -4.64 1.53; Ir(s) 1.67 -0.33 -1.36; Ir(s) -0.46 1.46 -1.33; Ir(s) -1.95 -0.37 0.05; Ir(s) 0.27 -2.08 0.09; Ir(s) 2.05 2.27 -0.59; Ir(s) 2.37 -3.78 0.24; Ir(s) 4.45 -5.58 0.07"}}, "run_times": ["a search for a fragment's poses with the learned potential PET-MAD (83 atoms): 970 s on 16 vCPUs (Intel Xeon).", "a search for a step's saddles with the learned potential PET-MAD (83 atoms): 657 s on 16 vCPUs (Intel Xeon).", "rev-vdW-DF2 search for a saddle and its ends in our DFT code, with the learned potential PET-MAD choosing the steps (83 atoms): 1,642 s on 16 vCPUs (Intel Xeon).", "rev-vdW-DF2 relaxation of a slab in our DFT code (72 atoms): 37 s on 16 vCPUs (AMD EPYC).", "rev-vdW-DF2 single point on a slab in our DFT code, with a search for lower electronic states, 3 runs (72 to 83 atoms): 23 to 450 s each on 16 vCPUs (AMD EPYC).", "r²SCAN+rVV10 single point on a slab in our DFT code, with a search for lower electronic states, 2 runs (72 to 83 atoms): 120 to 282 s each on 16 vCPUs (AMD EPYC, Intel Xeon).", "optB88-vdW single point on a slab in our DFT code, with a search for lower electronic states, 2 runs (72 to 83 atoms): 48 to 200 s each on 16 vCPUs (AMD EPYC, Intel Xeon).", "RPBE single point on a slab in our DFT code, with a search for lower electronic states, 2 runs (72 to 83 atoms): 37 to 76 s each on 16 vCPUs (AMD EPYC, Intel Xeon).", "searches for saddles and their ends with a learned potential, and not DFT (83 atoms): 13 s on one shared H100.", "rev-vdW-DF2 force constants of an adsorbate by finite differences in our DFT code, 2 runs (83 atoms): 591 to 1,448 s each on 16 vCPUs (AMD EPYC, Intel Xeon)."]}